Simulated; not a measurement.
{"formula": "Tb6Br7", "space_group": "C2/m", "property": "magnetic moments under pressure", "method": {"name": "r²SCAN+rVV10, from cells of slightly less and more volume with the shape and atoms relaxed, at 0 K", "program": "our DFT code", "known_error": "In our tests of r²SCAN on three strongly magnetic metals, the net moment's fall with pressure was within 12% of the measured one in two of them, but three times too small in YFe₂, and in 29 crystals whose d ln m/d ln V was 1 or more, another meta-GGA found no magnetic order in half, and typically differed by a factor of two in the rest; none of those tests used our PAW files with 4f in the core."}, "notes": ["The remaining notes are on the crystal's structure and ground state.", "Tb is calculated as trivalent, with its 4f electrons held in the core, so their moment and levels are left out. Its PAW file is pslibrary's, regenerated with an added f projector that was set by agreement with VASP.", "Without a U, r²SCAN+rVV10 can turn an insulating oxide or halide with moments into a metal.", "r²SCAN+rVV10 can give a metal moments that are too large, or that the real one lacks, and can choose the wrong order."], "structure": {"cell": {"a": 21.132, "b": 3.791, "c": 11.585, "beta": 124.27}, "sites": [["Tb", "4i", 0.1788, 0, 0.858], ["Tb", "4i", 0.2711, 0, 0.3381], ["Tb", "4i", 0.3754, 0, 0.9425], ["Br", "2a", 0, 0, 0], ["Br", "4i", 0.1064, 0, 0.5548], ["Br", "4i", 0.3334, 0, 0.6537], ["Br", "4i", 0.4512, 0, 0.2345]], "relaxed_in": "r²SCAN+rVV10", "starting_structure": "a calculated one from the Materials Project"}, "values": {"log_moment_slope_with_log_volume": 0.54, "hydrostatic_bulk_modulus_GPa": 30.9}, "ground_state": {"method": "r²SCAN+rVV10", "program": "our DFT code", "energy_above_hull_meV_per_atom": 58, "magnetic_order_without_4f_moments": "antiferromagnetic"}, "notes_on_the_results": {"notes": ["With 2% less and more volume (steps of 0.02 in ln V), and the shape and atoms relaxed, in the same magnetic order, the pressure changes by +0.66 and −0.57 GPa, which is a bulk modulus of 30.9 GPa. Each 1% of volume changes a by 0.38%, b by 0.28% and c by 0.26%, and the angles too.", "The integral of the spin density's size, which is 0.31 μB per atom, changes by −1.16% when squeezed and by +1.01% when stretched, so d ln m/d ln V is 0.54."]}, "run_times": {"this_property": ["Our DFT code, r²SCAN+rVV10 relaxation in a fixed cell, 9 runs (26 atoms, 108 k-points, spin-polarised): from 71 s (3 steps) to 3.5 min (6 steps) on 16 vCPUs (AMD EPYC), summing to 20 min."]}}